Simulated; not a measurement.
{"formula": "LaAs3O9", "space_group": "C222_1", "property": "large polarons", "method": {"name": "r²SCAN, by Fröhlich's model and Feynman's solution of it, from the band masses, the Born charges and the vibrations at Γ", "program": "dft", "known_error": "In our tests on six simple semiconductors and halides, the electrons' coupling lay within 20% of the value that follows from measurements in five (listed by Devreese, arXiv:cond-mat/0004497) and was half of it in CuCl (whose measured phonon we took from memory), and holes, edges of d or f bands and compounds of Pb, Bi or Po weren't tested."}, "notes": ["Spin–orbit coupling is left out. Where an edge is made of the levels of As, other than s levels, it can change that carrier's mass severalfold, and the other values change with the mass.", "Masses are in electron masses, at the polar phonons' energy from each band edge, and α is the Fröhlich coupling. The model leaves out short-range forces, which can trap a carrier whatever its α.", "Here k is in the reciprocal vectors of the cell that is given.", "The remaining notes are on the crystal's structure and ground state.", "The gap in r²SCAN is typically 20 to 30% too narrow, by our tests."], "caution": "Some of these results are doubtful; see the notes after them.", "structure": {"cell": {"a": 9.034, "b": 11.713, "c": 7.653}, "sites": [["La", "4a", 0.1201, 0, 0], ["As", "4a", 0.7478, 0, 0], ["As", "8c", 0.0188, 0.3241, 0.4561], ["O", "4b", 0, 0.3879, 0.25], ["O", "8c", 0.0097, 0.1868, 0.0471], ["O", "8c", 0.1339, 0.3874, 0.9391], ["O", "8c", 0.1485, 0.025, 0.6742], ["O", "8c", 0.1716, 0.3733, 0.5411]], "relaxed_in": "r²SCAN", "starting_structure": "a guess, made by putting other elements into another crystal's structure, and relaxing or resizing it with learned potentials"}, "values": {"electron_frohlich_coupling": null, "electron_polaron_binding_meV": null, "electron_polaron_mass_m_e": null, "hole_frohlich_coupling": null, "hole_polaron_binding_meV": null, "hole_polaron_mass_m_e": null, "mean_longitudinal_polar_phonon_meV": null}, "ground_state": {"method": "r²SCAN", "program": "dft", "energy_above_hull_meV_per_atom": 31, "magnetic_order": "none"}, "notes_on_the_results": {"notes": ["A polar vibration is so soft that the coupling depends on small errors in the forces. The lowest polar one lies at 12 cm⁻¹, and its kinetic energy is 91% O. Adding (2.5 meV)² to the square of each vibration's energy changes the coupling by more than our limit of 8%.", "ε∞ is 3.00 and ε₀ is too large to be sure of, and 1/ε∞ − 1/ε₀, as a mean over directions, is 0.228. The longitudinal polar modes that screen most lie between 17 and 124 meV. One mean stands for them only roughly. Of all this, only ε∞ counts as a value.", "Electrons, at Γ: the conductivity mass is 0.65, and α uses ⟨√m⟩² = 0.65. Summed over the polar modes, α is 3.76, and with a mean phonon of 41 meV the length √(ħ/2mω) is 11.9 Å. The polaron is bound by 163 meV, and its mass is 1.5. None of these numbers for the electrons counts as a value, since they rest on that soft vibration.", "Holes, at the zone-boundary point k = (0, 0, 0.5): the conductivity mass is 3.0, and α uses ⟨√m⟩² = 4.0, over 2 bands. Summed over the polar modes, α is 9.29, and with a mean phonon of 41 meV the length √(ħ/2mω) is 4.8 Å. The polaron is bound by 500 meV, and its mass is 1500. With the band's anisotropy, the coupling is taken to add to the polaron's mass as α = 13.52 would in a round band. The bands' mixing, which is left out, would make the polaron heavier. By direction and band, the masses run from about 1.5 to 110 or more, so one mass stands for them only roughly. The polaron's binding and mass are unsure, since so strongly coupled a carrier may well trap itself and hop, which a large polaron's model doesn't describe. None of these numbers for the holes counts as a value, since they rest on that soft vibration.", "The lowest vibration at Γ, at 12 cm⁻¹, is too near zero to tell whether the crystal would distort.", "The stiffness against its softest strain is too small, or too uncertain, to tell whether the structure is mechanically stable.", "The remaining notes are on the crystal's structure and ground state.", "Learned potentials relaxed some other structures of this formula and put them higher, and DFT didn't calculate them, so one may still be lower."]}, "run_times": {"this_property": ["r²SCAN DFPT Γ-point phonons, permittivity and Born charges with their ground state (26 atoms, 3×3×3 k-mesh, further k-points of its own for the field's response): 60 s on 16 vCPUs (AMD EPYC).", "r²SCAN single point with band energies, 2 runs (26 atoms, 3×3×3 k-mesh, bands at 56 k-points): 16 to 45 s each on 16 vCPUs.", "Together these used 32 vCPU-minutes."]}}